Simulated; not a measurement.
{"formula": "SrLa2Pd4Ge4", "space_group": "Immm", "property": "plasma frequency and Fermi velocity", "method": {"name": "r²SCAN", "program": "The DFT code and BoltzTraP2 26.3.1", "known_error": "In our tests on 28 metals, its plasma frequencies missed the measured ones by 13% in the median and were mostly too high, most of all in the magnets Fe and FeSn, at 1.7 and 2.6 times the measured."}, "notes": ["BoltzTraP2 interpolated the bands from 1056 irreducible k-points. The sums over the Fermi surface are at 300 K, without spin–orbit coupling. The plasma frequency is Drude's, unscreened. All electrons are taken to have one mean free path λ, which isn't calculated. Correlations that make electrons heavier are left out."], "values": {"plasma_frequency_eV": 3.54, "rms_fermi_velocity_1e5_m_per_s": 4.0, "resistivity_times_mean_free_path_1e-16_ohm_m2": 16.8, "lowest_plasma_frequency_eV": 2.81, "highest_plasma_frequency_eV": 3.9, "resistivity_times_mean_free_path_along_best_axis_1e-16_ohm_m2": 13.2, "resistivity_times_mean_free_path_along_worst_axis_1e-16_ohm_m2": 27.4}, "structure": {"cell": {"a": 4.301, "b": 4.372, "c": 25.241}, "sites": [["Sr", "2a", 0, 0, 0], ["La", "4j", 0.5, 0, 0.3522], ["Pd", "4i", 0, 0, 0.2491], ["Pd", "4j", 0.5, 0, 0.099], ["Ge", "4i", 0, 0, 0.4503], ["Ge", "4j", 0.5, 0, 0.1978]], "relaxed_in": "r²SCAN", "starting_structure": "a calculated one from the Open Quantum Materials Database"}, "ground_state": {"method": "r²SCAN", "program": "dft", "energy_above_hull_meV_per_atom": 15, "magnetic_order": "none"}, "notes_on_the_results": {"notes": ["The plasma frequency is 3.90 eV along a, 3.80 along b and 2.81 along c, with a root mean square of 3.54. On their own k-mesh, these sums have 0.65 states per eV and atom at the Fermi level.", "The resistivity times λ is 13.2 × 10⁻¹⁶ Ω m² along a, 15.2 along b and 27.4 along c, with a harmonic mean of 16.8."]}, "run_times": {"this_property": ["r²SCAN single point with band energies, 7 runs (11 atoms, 200 k-points): from 13 s (bands at 75 k-points) to 51 s (bands at 1,056 k-points) on 16 vCPUs (AMD EPYC), summing to 3.4 min.", "BoltzTraP2, band interpolation and Boltzmann transport, 4 runs (11 atoms, 9 bands): from 4 s (75 irreducible k-points) to 10 s (1,056 irreducible k-points) on 4 vCPUs (AMD EPYC), summing to 22 s.", "Together these used 56 vCPU-minutes."]}}